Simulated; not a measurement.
{"formula": "KLiThBr6", "space_group": "P-31c", "property": "refractive index and optical absorption", "method": {"name": "r²SCAN+rVV10 by independent particles, moved to HSE06's gap, without excitons, local fields, phonons or spin–orbit coupling", "program": "dft", "known_error": "In our tests on 54 crystals with direct gaps over 1.2 eV, it missed the refractive index measured below the gap by 3% on average, while Abbe numbers were about a quarter too high, and absorption near the edge was often only half the measured."}, "notes": ["The onsets rest on HSE06's gap, which is too narrow in such halides, and leave out excitons, which lower a real edge and so take back part of that error. In our tests on five, that gap lay from 1.5 eV under the measured edge of absorption to 0.3 above it.", "Coordinates of k are in the reciprocal axes of the conventional cell.", "The remaining notes are on the crystal's structure and ground state.", "The gap of a halide in r²SCAN+rVV10 is typically 25 to 35% too narrow, by our tests.", "With spin–orbit coupling a gap in r²SCAN+rVV10 is usually too narrow, so it needn't be nearer the real one than the gap without."], "caution": "Some of these results are doubtful; see the notes after them.", "values": {"refractive_index_at_long_wavelengths": 1.76, "electronic_permittivity": 3.09, "refractive_index_at_589_nm": 1.79, "refractive_index_at_589_nm_by_polarisation": {"across c": 1.8, "along c": 1.78}, "birefringence_at_long_wavelengths": 0.016, "birefringence_at_589_nm": 0.018, "abbe_number": 33, "onset_of_direct_absorption_at_1_per_μm_eV": 5.66, "onset_above_band_gap_eV": 0.04, "onset_of_direct_absorption_at_10_per_μm_eV": 5.8, "direct_absorption_at_589_nm_per_μm": 0, "efficiency_of_an_ideal_solar_cell_0.5_μm_thick_by_direct_absorption_percent": 0.0}, "structure": {"cell": {"a": 7.184, "c": 13.882}, "sites": [["K", "2b", 0, 0, 0], ["Li", "2c", "1/3", "2/3", 0.25], ["Th", "2d", "2/3", "1/3", 0.25], ["Br", "12i", 0.0098, 0.3714, 0.1336]], "relaxed_in": "r²SCAN+rVV10", "starting_structure": "a calculated one from the Alexandria database"}, "ground_state": {"method": "r²SCAN+rVV10", "program": "dft", "energy_above_hull_meV_per_atom": 24, "magnetic_order": "none"}, "notes_on_the_results": {"notes": ["Every transition is moved up by 1.11 eV, which makes the least direct gap 5.66 eV, as in HSE06. The band gap in HSE06 is 5.63 eV, and without phonons nothing is absorbed between the two.", "The transition across r²SCAN+rVV10's least direct gap, at a point near k = (0.18, 0.18, 0.49), is forbidden or nearly so: its Kane energy 2|p|²/m is under 0.01 eV. The first transition at that point whose mean Kane energy is 1 eV or more lies 0.86 eV higher.", "The polarisations' onsets lie close together: their spread, from where one reaches 1 per μm to where all do, is 0.02 eV.", "Up to 13 eV, the mean ε₂, smoothed by 0.1 eV, has peaks of 4.6 at 6.8 eV, 5.1 at 9.1 eV, 4.4 at 10.0 eV and 3.3 at 11.9 eV.", "Spin–orbit coupling, which is left out, narrows the least direct gap by 0.18 eV, and may move the onsets by as much."]}, "run_times": {"this_property": ["HSE06 single point with band energies (18 atoms, 12 k-points, bands at 4 k-points): 45 s on 16 vCPUs (Intel Xeon).", "r²SCAN+rVV10 single point with independent-particle optics (18 atoms, 32 k-points, 196 bands, k·p interpolation between the k-points): 2.1 min on 4 vCPUs (Intel Xeon).", "r²SCAN+rVV10 single point with independent-particle optics (18 atoms, 32 k-points, 1 k-point for the optics, 81 empty bands): 61 s on 4 vCPUs (Intel Xeon).", "Together these used 25 vCPU-minutes."]}}